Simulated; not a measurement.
{"step": "Si(CH3)3(OC(CH3)(CHC(CH3)(O)))* → Si(CH3)2(OC(CH3)(CHC(CH3)(O)))* + CH3*", "face": "Mo(110)", "about": "Part of a network of reactions for the thermal atomic layer deposition of Mo on itself. The slab was cut from the crystal at rev-vdW-DF2's lattice (a = 3.149 Å), and is 6.7 Å thick, with its lowest 50% of atoms held. In rev-vdW-DF2's tests of this slab with Cl, CO and an adatom, a finer k-mesh than the energies' moved an energy of adsorption by up to 0.03 eV (1.5%), a wider cell (where the site was the same) by 0.02 eV (0.8%), and more held layers by 0.02 eV (0.9%), where the percentages are of those energies' mean size. ", "method": "Plane-wave PAW DFT in our DFT code. rev-vdW-DF2 made the structures and vibrations, from starts that learned potentials proposed, and r²SCAN+rVV10, optB88-vdW and RPBE are single points on those structures. optB88-vdW is close kin to rev-vdW-DF2, so their agreement shows little, and RPBE has no dispersion, so it binds large fragments too weakly. A star marks what is adsorbed. Each fragment is alone in its cell on a clean face, where a film that grows is crowded and rough. Energies are electronic, with no zero-point energy unless they say so. The slab is Mo100, with its lowest 50 atoms held, in a cell of 1.75 nm² by 25 Å, with a dipole correction. Its k-mesh is 2×2 shifted for structures and 3×3 for energies, which are extrapolated from a Gaussian smearing of 0.2 eV. Each energy had a search for lower electronic states. rev-vdW-DF2's also tested for a magnet, and the other methods have spin only where it found one. Wavenumbers are with the slab held still, so by the reduced mass the stretch of a bond to one of its atoms is too low, by up to about half where that atom is much the lighter. Reactants and products are each at their lowest found, and apart, from runs that aren't among those timed here. For a metal complex that any cycle doses, a whole silane, H2, O2, O3 and N2O, that is only among the forms in which it lands from the gas. Free molecules and solids were relaxed in rev-vdW-DF2 too, in cells and meshes of their own, and each method has one cutoff for them and the slab. Atoms count as bonded within 1.22 times the sum of their covalent radii plus 0.1 Å, and hollows of different stacking aren't told apart.", "search": "The learned potential PET-MAD began 36 scans and 80 guesses with the bonds half made, and refined the lowest, which it also tried at 24 other places. Another learned potential climbed from 32 copies of the lowest tops. DFT tried 3 of the lowest paths, and a lower one may exist. Moves between sites and conformers are taken to be faster than the step. One calculator jumped between all these structures, which is the likely cause of any warning on its trajectory's energy.", "known_errors": ["Against 15 barriers of small molecules on Ru, Rh, Ir and NiAl, derived from measurements (three are those of functionals that match molecular beams, one of them RPBE), the mean absolute error was 0.41 eV (46% of the mean size) in rev-vdW-DF2, 0.50 (55%) in r²SCAN+rVV10, 0.35 (39%) in optB88-vdW and 0.16 (18%) in RPBE. On average rev-vdW-DF2 put the 7 from the gas 0.56 eV (77%) too low, the 5 splittings on the surface 0.29 eV (31%) too low and the 3 recombinations 0.28 eV (22%) too high. In rev-vdW-DF2, 29 differences between them of over 0.2 eV (0.87 on average) were 58% off, and 86% had the right sign. So rev-vdW-DF2 missed our pass mark (0.2 eV and 25%, with differences under 50% off and 85% right in sign). RPBE met it. Trends between faces are barely tested. No measured case had a halogen, a precursor or a large ligand, or was on Mo or a silicide.", "A random 162 steps were searched again on PET-MAD alone, about three times as hard and from another seed. In rev-vdW-DF2 its top was over 0.1 eV lower (about 14% of a typical barrier) in 24, and that much higher in 11. Only 10 of the lower ones were converged saddles that lead to the products, and those were at most 0.5 eV lower.", "As a test of the program alone, VASP made r²SCAN+rVV10 single points on the same structures for 1099 steps of smaller fragments without spin. Its barriers differed from our DFT code's by a mean 0.004 eV (0.6% of their mean size), and by at most 0.03."], "outcome": "On the lowest proposed path DFT couldn't converge this step's saddle, so the barrier is only an estimate, which may be too high or too low. The top is no stationary point: DFT relaxed it with its reacting coordinates held where PET-MAD's path was highest, and with springs on any other bond within the adsorbate that was about to part. ", "reaction_energy_eV": {"rev-vdW-DF2": -0.76, "r²SCAN+rVV10": -0.82, "optB88-vdW": -0.54, "RPBE": -0.48, "range": "0.34 eV, 52% of their mean size (0.28 eV without RPBE)", "signs": "agree"}, "in_rev-vdW-DF2": {"apart": {"Si(CH3)3(OC(CH3)(CHC(CH3)(O)))*": "C to 1 Mo (×2); O to 2 Mo; C to 2 Mo; O to 1 Mo", "CH3*": "C to 3 Mo", "Si(CH3)2(OC(CH3)(CHC(CH3)(O)))*": "C to 1 Mo (×2); O to 2 Mo (×2); C to 2 Mo; Si to 3 Mo"}, "at_the_top": {"bonds_to_the_slab_Å": {"C5–Mo(s)": [2.24], "O6–Mo(s)": [2.12, 2.2], "C7–Mo(s)": [2.46, 2.57], "C9–Mo(s)": [2.21], "O14–Mo(s)": [2.26, 2.43], "H26–Mo(s)": [2.14]}, "own_bonds_Å": {"C1–C5": 1.51, "C5–O6": 1.41, "C5–C7": 1.46, "C7–C9": 1.48, "C9–C10": 1.51, "C9–O14": 1.51, "O14–Si15": 1.75, "Si15–C16": 1.86, "Si15–C20": 1.86, "Si15–C24": 1.99}, "bader_charge_e": -1.34, "bader_charges_e": {"C1": 0.03, "C5": 0.3, "O6": -1.09, "C7": -0.22, "C9": 0.11, "C10": 0.02, "O14": -1.31, "Si15": 2.81, "C16": -0.75, "C20": -0.74, "C24": -0.73}, "work_function_eV": {"clean": 4.84, "with_it": 3.9}, "d_band_centre_of_the_bonded_atoms_when_clean_eV": -0.2, "largest_move_of_a_slab_atom_Å": 0.15, "structure_Å": "C1 0.00 0.00 3.11; H2 -0.08 -1.08 3.29; H3 1.02 0.22 2.76; H4 -0.15 0.53 4.07; C5 -1.02 0.46 2.09; O6 -0.84 1.80 1.69; C7 -2.38 -0.06 2.19; H8 -2.42 -0.98 2.77; C9 -3.69 0.61 2.11; C10 -4.69 0.23 3.18; H11 -5.69 0.63 2.95; H12 -4.38 0.57 4.19; H13 -4.78 -0.87 3.22; O14 -3.62 2.10 1.94; Si15 -3.58 3.27 3.23; C16 -5.33 3.60 3.79; H17 -5.31 4.32 4.62; H18 -5.90 4.06 2.96; H19 -5.88 2.70 4.10; C20 -2.36 2.68 4.50; H21 -2.34 3.40 5.33; H22 -1.36 2.68 4.03; H23 -2.55 1.68 4.92; C24 -2.84 5.06 2.77; H25 -1.74 5.10 2.74; H26 -3.29 5.66 1.93; H27 -3.18 5.67 3.63; Mo(s) -1.19 -0.52 0.09; Mo(s) 0.61 2.11 0.07; Mo(s) -2.10 2.28 0.05; Mo(s) -3.88 -0.35 0.12; Mo(s) -4.85 2.25 0.04; Mo(s) -3.00 4.81 -0.01"}}, "notes": ["Si(CH3)3(OC(CH3)(CHC(CH3)(O)))* is taken as it lands from the gas, with no full bond from its Si to the slab. A form with one may be much lower, and may be the one in which it lands on another face.", "Whatever has over nine atoms other than H is in a wider cell than the rest. Each energy is taken against its own cell's clean slab.", "Another path has a saddle in rev-vdW-DF2, at +1.25 eV from this top."], "doubts": ["Some of these results are doubtful; see the notes after them."], "notes_on_the_results": {"doubts": ["On PET-MAD the molecule broke as it landed in 17 of 112 tries, so it probably also has a faster way to split than this one."]}, "run_times": ["a search for a fragment's poses with the learned potential PET-MAD (127 atoms): 1,344 s on 16 vCPUs (AMD EPYC).", "a search for a step's saddles with the learned potential PET-MAD (127 atoms): 4,343 s on 16 vCPUs (Intel Xeon).", "rev-vdW-DF2 search for a saddle and its ends in our DFT code, with the learned potential PET-MAD choosing the steps, 2 runs (127 atoms): 1,835 to 10,876 s each on 16 vCPUs (AMD EPYC).", "rev-vdW-DF2 relaxation of a slab in our DFT code (100 atoms): 112 s on 16 vCPUs (AMD EPYC).", "rev-vdW-DF2 single point on a slab in our DFT code, with a search for lower electronic states, 3 runs (100 to 127 atoms): 64 to 2,142 s each on 16 vCPUs (AMD EPYC, Intel Xeon).", "r²SCAN+rVV10 single point on a slab in our DFT code, with a search for lower electronic states, 2 runs (100 to 127 atoms): 253 to 319 s each on 16 vCPUs (AMD EPYC).", "optB88-vdW single point on a slab in our DFT code, with a search for lower electronic states, 2 runs (100 to 127 atoms): 78 to 394 s each on 16 vCPUs (AMD EPYC, Intel Xeon).", "RPBE single point on a slab in our DFT code, with a search for lower electronic states, 2 runs (100 to 127 atoms): 63 to 145 s each on 16 vCPUs (AMD EPYC).", "searches for saddles and their ends with a learned potential, and not DFT (127 atoms): 34 s on one shared H100.", "rev-vdW-DF2 force constants of an adsorbate by finite differences in our DFT code, 5 runs (127 atoms): 1,140 to 1,495 s each on 16 vCPUs (AMD EPYC)."]}